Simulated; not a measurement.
{"formula": "LaY2Pd2Al7", "space_group": "R-3m", "property": "electric field gradients and quadrupole couplings", "method": {"name": "r²SCAN", "program": "our DFT code", "known_error": "In our tests on 74 crystals, 83 quadrupole couplings of various elements lay typically 10% from the measured ones, and within 25% four times in five, though small ones can be far off."}, "notes": ["The gradients are for atoms at rest. Vzz is the tensor's principal value of largest size. A coupling is the size of eQVzz/h, for the isotope's tabulated quadrupole moment Q (Stone, IAEA, INDC(NDS)-0833, 2021). A site's number counts its element's sites in the structure's order.", "The gradient at Pd is what is left of large parts that cancel. In our repeats of gradients over 0.3 × 10²¹ V/m² that passed our other checks, our DFT code's and VASP's sizes differed by over a quarter at 3 of 36 sites of Pd and 12 of 55 of Pt."], "caution": "Some of these results are doubtful; see the notes after them.", "values": {"sites": {"La": {"Vzz_1e21_V_per_m2": 13.1, "asymmetry": 0.0, "isotope": "139La", "quadrupole_coupling_size_MHz": 65.1, "highest_NQR_line_MHz": 14.0}, "Y": {"Vzz_1e21_V_per_m2": -0.14, "asymmetry": 0.0}, "Pd": {"Vzz_1e21_V_per_m2": -1.81, "asymmetry": 0.0, "isotope": "105Pd", "quadrupole_coupling_size_MHz": 28.9, "highest_NQR_line_MHz": 8.66}, "Al1": {"Vzz_1e21_V_per_m2": 0.96, "asymmetry": 0.0, "Vzz_axis": "along c", "isotope": "27Al", "quadrupole_coupling_size_MHz": 3.4, "highest_NQR_line_MHz": 1.02}, "Al2": {"Vzz_1e21_V_per_m2": -1.08, "asymmetry": 0.86, "Vzz_axis": "at 27° to its shortest bond (to Pd)", "isotope": "27Al", "quadrupole_coupling_size_MHz": 3.84, "highest_NQR_line_MHz": 1.04}}}, "structure": {"cell": {"a": 5.553, "c": 26.108}, "sites": [["La", "3a", 0, 0, 0], ["Y", "6c", 0, 0, 0.1438], ["Pd", "6c", 0, 0, 0.336], ["Al", "3b", 0, 0, 0.5], ["Al", "18h", 0.1632, 0.8368, 0.2533]], "relaxed_in": "r²SCAN", "starting_structure": "a guess, made by putting other elements into another crystal's structure, and relaxing or resizing it with learned potentials"}, "ground_state": {"method": "r²SCAN", "program": "our DFT code", "energy_above_hull_meV_per_atom": 0, "magnetic_order": "none"}, "notes_on_the_results": {"notes": ["By Löwdin's projections, Al1's p orbital along the axis of Vzz holds 0.67 electrons, and the two across it 0.82 each on average; Al2's p orbital along the axis of Vzz holds 0.85 electrons, and the two across it 0.74 each on average. These counts move charge from anions to cations, so they compare only between sites with like neighbours, and to about 0.03 electron. In our tests an imbalance of under 0.2 electron followed the gradient poorly.", "At La, Y and Pd, a coarser mesh of k-points may change the gradient by up to a quarter, or by 0.04 × 10²¹ V/m² where it is small.", "Where the asymmetry is near 1, Vzz's sign and axis say little."]}, "run_times": {"this_property": ["Our DFT code, r²SCAN single point with electric field gradients (12 atoms, 864 k-points): 9 s on 16 vCPUs (AMD EPYC).", "Our DFT code, r²SCAN single point with electric field gradients (12 atoms, 392 k-points): 14 s on 4 vCPUs (AMD EPYC).", "Our DFT code, r²SCAN single point (12 atoms, 392 k-points): 20 s on 4 vCPUs (AMD EPYC).", "Together these used 4.7 vCPU-minutes."]}}